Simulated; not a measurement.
{"formula": "K3Ac3US8", "space_group": "R-3m", "property": "magnetic ordering temperature, exchange couplings and magnons", "method": {"name": "r²SCAN+rVV10 fit to collinear orders' energies, with a classical Monte Carlo", "program": "The DFT code and UppASD 6.0.2", "known_error": "Our tests had too few crystals with such spins to give its error."}, "notes": ["These values belong to the calculated collinear order, which may well not be the real one, and another order would have others.", "The couplings are from the energies of collinear orders, with the relaxed crystal held. 6 runs were made, in cells of up to 30 atoms. The k-meshes have 24 to 25 points.", "The Curie–Weiss temperature is much rougher than an ordering temperature, and can have the wrong sign where couplings compete.", "With the same couplings, quantum spins S would have mean-field and Curie–Weiss temperatures (S + 1)/S times as large as these classical ones.", "The remaining notes are on the crystal's structure and ground state.", "A partly filled 5f shell has several states in r²SCAN, and a calculation can end in one that is up to 0.1 eV per atom above the lowest, with another gap and another ranking of the magnetic orders.", "The ground state's moments on uranium are the spins alone, without the orbital moments that spin–orbit coupling brings. The real moments on uranium, and their order, may be quite different, or they may vanish.", "r²SCAN puts the filled 5f levels of uranium too high and the empty ones too low, so the real gap may be much wider than r²SCAN's.", "r²SCAN+rVV10 can choose the wrong magnetic order, or give one to a crystal that really has none."], "caution": "Some of these results are doubtful; see the notes after them.", "values": {"neel_temperature_K": null}, "structure": {"cell": {"a": 8.691, "c": 21.882}, "sites": [["K", "9d", 0.5, 0, 0.5], ["Ac", "9e", 0.5, 0, 0], ["U", "3a", 0, 0, 0], ["S", "6c", 0, 0, 0.2602], ["S", "18h", 0.1538, 0.8462, 0.0675]], "relaxed_in": "r²SCAN+rVV10", "starting_structure": "a calculated one from the Alexandria database"}, "ground_state": {"method": "r²SCAN+rVV10", "program": "dft", "energy_above_hull_meV_per_atom": 54, "magnetic_order": "antiferromagnetic", "kind_of_order_is_decided_in_this_method": false}, "notes_on_the_results": {"notes": ["Because of the f moments of U, none of the figures below is given as a value.", "They are fitted to E = −Σ J e·e over pairs of unit vectors, so a positive J favours parallel spins. There are 2 couplings, out to 8.9 Å, which take in those of longer bonds. Of the couplings, 1 is too small to tell from none, and taken as none. The fit misses the energies by 0.02 meV per spin, where those energies span 1.1 meV per spin. So large a misfit could hide weak couplings that matter, so the results are rough. The spins are U 2.0 μB, by the orders' net moments. Spin–orbit coupling is left out, and the functional describes the f moments of U badly, so what follows may be far from the truth. One of the orders lies 1.1 meV per spin below the calculated order.", "The chief couplings in meV, each with the first atom's number of such neighbours and how their spins lie: U–U +0.28 (6 at 8.69 Å, 67% opposed).", "All of one atom's couplings add up to: U −0.55 meV. In such a sum each counts as positive where it favours this order. In the model, parallel spins lie 1.1 meV per spin below this order, with the structure held.", "Cooled in UppASD, the model ends in a spiral or canted state, 1.1 meV per spin below this order. In that state the U–U pairs at 8.69 Å that are opposed in this order have a mean cosine of +1.00.", "In a classical Monte Carlo (UppASD) the cooled state orders at 3.0 K, against 6.4 K in mean field. That state isn't the collinear order that was calculated. In one direction its order has next to no stiffness, since its layers or chains are hardly coupled or since couplings cancel, and a lone layer or chain of such spins never quite orders. So the Monte Carlo's figure is only an estimate: the temperature at which the order spreads across the finite sample that was simulated, or across one of its layers. Whether and where the real crystal orders would depend on its anisotropy and on quantum fluctuations, which are left out. The Curie–Weiss temperature is +6.4 K for these classical spins."]}, "run_times": {"this_property": ["r²SCAN+rVV10 single point, 6 runs (30 atoms, spin-polarised): from 64 s (25 k-points) to 14 min (24 k-points) on 16 vCPUs (Intel Xeon), summing to 41 min.", "UppASD, classical Heisenberg Monte Carlo temperature scan with the model's ground state (2 spins and 6 couplings per cell, supercells of some thousands of spins): 65 s on 16 vCPUs (AMD EPYC).", "Together these used 11 vCPU-hours."]}}